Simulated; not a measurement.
{"material": "amorphous Si₆₇P₂₈K₅ oxide", "nominal_atomic_percent": {"K": 1.63, "O": 67.37, "P": 9.14, "Si": 21.86}, "how_its_cells_were_made": "The learned potential PET-MAD-S 1.6 cooled 6 melts of about 100 atoms (starting temperature 4100 to 4500 K) at 90 to 99 K/ps, with its pressure corrected to DFT's, to 45% of their starting temperature, and then to 300 K in a few ps. VASP, in r²SCAN+rVV10 without spin, then relaxed each glass's atoms and volume at 0 K. Springs kept the hot anions from pairing. So fast a quench leaves more disorder than a real glass has, and the composition may really crystallise or unmix.", "cell": "Number 3 of 6. One cell's values scatter about the glass's.", "atoms_in_the_cell": {"K": 2, "O": 65, "P": 8, "Si": 22}, "structure": {"method": "A learned potential's quench, last relaxed in r²SCAN+rVV10 by our DFT code.", "cubic_cell_side_angstrom": 11.231, "positions_angstrom": {"K": [[2.3, 8.65, 4.21], [6.6, 2.65, 5.19]], "O": [[11.16, 6.47, 1.07], [10.04, 0.24, 4.11], [5.64, 3.0, 9.32], [4.23, 3.5, 0.33], [2.02, 5.77, 10.73], [2.64, 2.6, 2.2], [2.15, 2.66, 9.1], [9.22, 0.12, 9.94], [0.33, 1.29, 2.13], [9.16, 8.82, 10.27], [6.51, 9.15, 2.34], [2.39, 0.81, 0.37], [7.67, 10.51, 0.34], [1.32, 10.11, 6.08], [0.27, 9.72, 3.02], [9.02, 4.0, 4.85], [8.26, 7.18, 3.57], [8.72, 4.21, 1.31], [1.61, 2.4, 6.57], [9.65, 9.09, 4.74], [9.49, 2.03, 8.04], [2.23, 6.77, 8.35], [9.06, 9.9, 2.47], [10.48, 4.74, 2.95], [6.61, 10.09, 6.67], [0.2, 2.39, 4.48], [6.12, 6.69, 2.24], [9.43, 6.46, 5.77], [6.53, 0.98, 8.05], [4.35, 8.2, 1.56], [4.21, 5.07, 9.44], [3.63, 9.93, 10.96], [1.71, 5.91, 2.9], [0.06, 4.51, 6.08], [7.08, 2.26, 0.54], [1.91, 8.14, 0.63], [7.16, 10.1, 9.21], [9.23, 2.4, 2.96], [4.1, 1.9, 7.43], [4.72, 6.75, 6.97], [1.49, 9.21, 8.5], [0.88, 2.91, 0.17], [7.4, 4.68, 3.27], [6.48, 4.71, 11.05], [0.32, 7.48, 9.82], [4.92, 4.46, 5.73], [10.89, 7.17, 3.67], [3.59, 6.36, 4.74], [0.07, 7.52, 7.25], [8.73, 11.14, 7.59], [4.36, 0.75, 9.69], [8.52, 3.54, 9.96], [9.05, 4.51, 7.48], [6.09, 6.49, 4.86], [2.13, 0.27, 8.04], [5.01, 0.55, 0.94], [3.89, 7.52, 10.23], [7.05, 0.48, 2.52], [2.24, 4.05, 4.66], [11.0, 3.87, 9.19], [5.33, 2.52, 2.54], [10.93, 10.87, 7.85], [11.17, 1.28, 9.52], [4.0, 4.73, 2.75], [6.42, 8.01, 0.07]], "P": [[0.94, 7.67, 8.39], [5.92, 7.99, 1.43], [10.19, 10.01, 3.58], [8.35, 10.02, 10.25], [1.18, 10.41, 7.5], [9.95, 0.64, 8.62], [4.85, 5.95, 5.75], [7.23, 10.82, 7.76]], "Si": [[10.57, 1.63, 3.38], [6.97, 6.2, 3.55], [3.15, 6.24, 9.62], [1.54, 1.88, 1.24], [1.0, 6.94, 11.22], [5.14, 4.13, 10.36], [3.44, 8.45, 0.22], [8.96, 4.04, 3.02], [9.54, 7.45, 4.52], [9.48, 3.57, 8.7], [2.88, 5.24, 3.8], [0.11, 6.03, 2.63], [2.51, 1.85, 7.75], [1.01, 3.38, 5.44], [7.75, 3.72, 0.15], [9.69, 4.87, 6.01], [6.16, 1.48, 1.6], [7.59, 10.3, 1.95], [0.69, 2.7, 9.82], [4.05, 3.35, 1.94], [3.83, 0.26, 11.12], [5.16, 1.65, 8.64]]}}, "density": {"method": "The volume that VASP's r²SCAN+rVV10 gave after the learned potential's quench.", "known_error": "It was 4% from the measured density (root mean square) in 45 oxide glasses and dense films.", "g_per_cm3": 2.33}, "thermal_conductivity": {"method": "Calculated by the harmonic theory of Allen and Feldman, in r²SCAN+rVV10 without spin, by our plane-wave PAW DFT code. That relaxed the cell's atoms again at its volume, to 0.003 eV/Å, and found its force constants by perturbation theory, at 500 eV and Γ. They were interpolated to 4×4×4 wavevectors, with the long-ranged forces of the Born charges. A mode's diffusivity sums its couplings to the others by the heat flux, and we gave that sum's delta function a Gaussian's standard deviation of 1.6 meV, which is four spacings of the lower half of the modes. The modes have Bose–Einstein statistics, and the structure is frozen at every temperature. Anharmonicity, the long free paths of sound waves, any electrons' heat and a film's interfaces are left out.", "known_error": "It usually reads low, and it failed its check on films. For about 55 bulk oxide glasses at room temperature, it gave a median 0.8 of the measured value, and 0.65 to 1.1 for eight in ten. About a quarter of those were measured as diffusivities, which we multiplied by our own heat capacities. For 19 oxide and nitride films the median was 0.8 too, but that range was 0.5 to 1.6, and it predicted the changes between one laboratory's films no better than assuming none. In–Zn and In–Ga–Zn oxides read 0.45 to 0.75, and no oxide of Hf or Zr could be checked. Other temperatures are nearly unchecked, and the cold values can be much lower still, as Si₃N₄'s was at 100 K.", "at_300_k_w_per_m_k": 0.714, "along_x_y_and_z_at_300_k_w_per_m_k": [0.881, 0.689, 0.573], "by_temperature_w_per_m_k": {"100 K": 0.361, "150 K": 0.495, "200 K": 0.59, "250 K": 0.66, "300 K": 0.714, "400 K": 0.791, "500 K": 0.84, "600 K": 0.872}}, "dielectric_response": {"method": "Perturbation theory in r²SCAN+rVV10 by our DFT code, on a shifted 2×2×2 mesh, with the ions' part from the harmonic modes at Γ. One soft mode can dominate that part in a cell.", "known_error": "These weren't themselves checked against measurements. In 356 oxide cells both constants were a median 2% above those of a method in VASP, whose static constant erred by about 25% against measured oxides. That one was 1.6 to 1.8 times too high for five of nine films with much La or Zr, and only 0.4 to 0.6 of the four highest measured constants, those of Nb₂O₅, SrTa₂O₆, LaLuO₃ and a bismuth borate.", "electronic_dielectric_constant": 2.2, "static_dielectric_constant": 4.46, "mean_born_charges_e": {"K": 1.22, "O": -1.56, "P": 3.43, "Si": 3.24}}, "run_times": ["r²SCAN+rVV10 relaxation, perturbation theory with a field and Allen–Feldman sums in our DFT code (97 atoms): 402 s on 16 vCPUs (AMD EPYC)."]}